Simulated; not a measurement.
{"formula": "BiZnFeO5", "space_group": "P2_1/c", "property": "relaxed structure and formation energy", "method": {"name": "r²SCAN+U (U = 2.5 eV on Fe)", "program": "dft", "known_error": "On oxides and halides with a U in our tests, it missed measured formation enthalpies by 0.03 eV per atom and volumes by 1% on average. Its competing phases and elements may have used any of our builds. Put on one zero, their energies agreed within 0.13 meV per atom in nine of ten, but about one magnetic run in fifty ended in another state."}, "notes": ["The values with spin–orbit coupling rest on a further run, with no atom moved and the spins started along c. All the others leave it out. In our tests on four compounds of Pb, formation energies lay 0.12 eV per atom below measured enthalpies on average without the coupling, and 0.03 below with it.", "The hull is built from a list of measured and predicted phases of these elements, in the same method. Most of those were relaxed by a learned potential and then loosely by DFT, which in a few left the potential's cell as it was.", "The energies of the metals with a U, and of O₂, F₂ and Cl₂, each have a shift that is fitted to measured formation enthalpies.", "A label such as O1 counts that element's sites, in the structure's order.", "The formation energy is relative to rhombohedral Bi, hcp Zn, Fe's fitted energy and O₂'s fitted energy.", "In our tests on oxides, the gap in r²SCAN with a U missed measured ones by 0.5 eV on average, and was about as often too wide as too narrow.", "r²SCAN+U can choose the wrong magnetic order, or give one to a crystal that really has none."], "caution": "Some of these results are doubtful; see the notes after them.", "values": {"formation_energy_eV_per_atom": -1.312, "energy_above_hull_meV_per_atom": 97, "band_gap_eV": 0.63, "gap_is_direct": false, "least_direct_gap_eV": 0.81, "density_g_per_cm3": 6.17, "volume_Å3_per_atom": 13.8, "magnetic_order": "antiferromagnetic", "kind_of_order_is_decided_in_this_method": true, "net_moment_μB_per_formula_unit": 0.0, "formation_energy_with_spin_orbit_eV_per_atom": -1.254, "band_gap_with_spin_orbit_eV": 0.66, "dimensions_of_bonding": 3, "is_polar": false, "nearest_neighbours_Å": {"Fe–O": 1.92, "Zn–O": 1.94, "Bi–O": 2.08}, "neighbours": {"Bi": "6 O at 2.08 to 2.15 Å [BiO₆ octahedron, angles 77 to 111°]", "Zn": "5 O (4 at 1.94 to 1.98 and 1 at 2.71 Å) [1 more O at 3.03 Å]", "Fe": "5 O at 1.92 to 2.11 Å [FeO₅ trigonal bipyramid]", "O1": "2 Fe at 1.92 and 2.11 Å and 1 Bi at 2.10 Å", "O2, O4 and O5": "1 Zn at 1.94 to 1.96 Å, 1 Fe at 1.93 to 1.99 Å and 1 Bi at 2.08 to 2.12 Å", "O3": "2 Zn at 1.98 and 2.71 Å and 2 Bi at 2.13 and 2.15 Å"}, "shortest_distances_of_other_pairs_Å": {"Fe–Fe": 3.06, "Bi–Fe": 3.11, "Bi–Bi": 3.31, "Zn–Fe": 3.37, "Bi–Zn": 3.41, "Zn–Zn": 3.69}, "lowest_mixture_of_other_formulas": [{"formula": "ZnFe2O4", "space_group": "Fd-3m", "share_of_atoms": 0.438, "formation_energy_eV_per_atom": -1.705, "structure_is_from": "the Materials Project"}, {"formula": "BiO2", "space_group": "C2/c", "share_of_atoms": 0.375, "formation_energy_eV_per_atom": -1.199, "structure_is_from": "the Materials Project"}, {"formula": "ZnO", "space_group": "P6_3mc", "share_of_atoms": 0.125, "formation_energy_eV_per_atom": -1.71, "structure_is_from": "the Materials Project"}, {"formula": "O2", "share_of_atoms": 0.062}], "energy_above_that_mixture_meV_per_atom": 97}, "structure": {"cell": {"a": 5.119, "b": 10.457, "c": 8.46, "beta": 102.77}, "sites": [["Bi", "4e", 0.0403, 0.0971, 0.1582], ["Zn", "4e", 0.4836, 0.1324, 0.8537], ["Fe", "4e", 0.1007, 0.6173, 0.9236], ["O", "4e", 0.1148, 0.5543, 0.1379], ["O", "4e", 0.2067, 0.2212, 0.6956], ["O", "4e", 0.2212, 0.0504, 0.9624], ["O", "4e", 0.2678, 0.7174, 0.4707], ["O", "4e", 0.3092, 0.5427, 0.782]], "relaxed_in": "r²SCAN+U (U = 2.5 eV on Fe)", "before_relaxation": {"source": "a calculated one from the Materials Project", "space_group": "P2_1/c", "cell": {"a": 5.349, "b": 10.499, "c": 8.527, "beta": 108.9}, "sites": [["Bi", "4e", 0.036, 0.1033, 0.1573], ["Zn", "4e", 0.4723, 0.0995, 0.8373], ["Fe", "4e", 0.1348, 0.6124, 0.9415], ["O", "4e", 0.1309, 0.5467, 0.1539], ["O", "4e", 0.1825, 0.2092, 0.6955], ["O", "4e", 0.2381, 0.0435, 0.9838], ["O", "4e", 0.2837, 0.719, 0.4968], ["O", "4e", 0.3244, 0.5286, 0.8095]]}}, "notes_on_the_results": {"notes": ["DFT reaches this structure both by itself and after a learned potential has taken the relaxation's first steps. No distortion of lower symmetry was looked for, except any that an order of spins or orbitals brings, so the crystal may be unstable against one.", "Through its 6 O, Bi shares edges with 1 Bi, 2 Zn and 2 Fe, and corners with 3 Zn and 1 Fe. Through its 5 O, Zn shares edges with 2 Bi and 1 Zn, and corners with 3 Bi and 3 Fe. Through its 5 O, Fe shares edges with 2 Bi and 1 Fe, and corners with 1 Bi and 3 Zn.", "No other structure of this formula was found to lie lower.", "Occupations of the d shells' natural orbitals, out of 1 for each spin, with U = 2.5 eV on Fe: Fe, majority 1.00, 0.99 × 4 and minority 0.27, 0.20, 0.18, 0.10, 0.06.", "The band gap is indirect, from a point near k = (0.3, 0.15, −0.41) to Γ. The least direct gap lies at Γ. Here k is in the reciprocal axes of the conventional cell.", "Spin–orbit coupling changes the gap by at most a third, and on average narrows the direct gaps by under a third of the least one, so the bands are taken not to be inverted by it. Its band edges weren't searched for again with spin–orbit coupling, so its gap with that may be too wide."]}, "run_times": {"relaxation_and_ground_state": ["The learned potential PET-OMat, first guess at the structure, which DFT may not use (32 atoms): 15 s on 4 vCPUs (AMD EPYC).", "r²SCAN+U single point, 27 runs: from 8 s (32 atoms, 24 k-points, spin-polarised) to 96 s (32 atoms, 108 k-points, spin-polarised) on 16 vCPUs, summing to 14 min.", "r²SCAN+U search for the lowest filling of the orbitals, 3 runs (32 atoms, 6 k-points, spin-polarised, light settings): 83 s to 1.9 min each on 4 vCPUs (Intel Xeon), summing to 4.6 min.", "r²SCAN+U relaxation, 6 runs (32 atoms, spin-polarised): from 21 s (24 k-points, 6 steps) to 2.0 min (48 k-points, 5 steps) on 16 vCPUs, summing to 4.8 min.", "r²SCAN+U single point with band energies, 3 runs (32 atoms, spin-polarised): from 16 s (36 k-points, bands at 15 k-points) to 83 s (108 k-points, bands at 180 k-points) on 16 vCPUs (AMD EPYC), summing to 2.9 min.", "r²SCAN+U+SOC single point with band energies (32 atoms, 36 k-points, bands at 15 k-points): 41 s on 16 vCPUs (AMD EPYC).", "Together these used 6.3 vCPU-hours."]}}